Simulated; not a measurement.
{"material": "amorphous SiO₂/largely crystalline HfO₂ with an oxide layer of 75% Pb and 25% Ta", "family": "dipole layers between amorphous silica and largely crystalline hafnia", "design": {"dopant": "Pb", "codopant": "Ta", "share": 25}, "added_cations_1e14_per_cm2": {"Pb": 5.44, "Ta": 1.81}, "method": "Learned potentials made this structure. NEP89 quenched the two films, and PET-MAD relaxed them, and then, with every mass set to 25 u, melted the middle of the stack at 5000 K, held it at 3200 K for 4.5 ps, cooled it to 1400 K in 9 ps and then to 100 K, and relaxed it. r²SCAN at 500 eV (PAW, Γ point, dipole correction) then relaxed it for up to 12 steps, towards 0.12 eV/Å. Atoms tagged 0 stayed where the potentials put them, and those tagged 2 moved as one body. The undoped stacks' and crystalline oxides' values were calculated beforehand in the DFT code, with the same PAW files. A threshold shift is the vacuum step of a blank, which is the same stack with a layer of HfO₂, less this stack's.", "check_against_measurements": "This method missed its check: for six elements, differences between mean shifts were 0.32 V off, where 0.25 was allowed and predicting no change gives 0.44. That supports a large change's direction, and not its size. The other quantities are unchecked. No measured shift was compared for Pb.", "limits": "There is no silicon channel, gate metal or fixed charge, and the layer was put at the interface by hand. The potentials have no explicit long-range electrostatics. PET-MAD's energies favour large dipoles more than r²SCAN's do, so it probably exaggerates differences between layers. The slab's free faces can set its gap. The melt's height is fixed by an assumed volume for each oxide, which the added thickness mostly repeats.", "note": "This is one small glass. Its step scatters from glass to glass by 0.6 to 1.2 V, depending on the layer, so only the mean of many is a prediction. A state's shares are as the DFT code divides it among the atoms, and another division would give other shares.", "zero_of_the_shifts": "The blank only adds HfO₂ to HfO₂, which should shift nothing, yet its vacuum step lies 0.26 ± 0.05 V from that of the stack with no layer, for an unknown cause. So the zero of these shifts is unsure by about that much, and those from the blank were mostly more negative than the measured ones.", "threshold_shift_of_all_cells_V": {"mean": -0.718, "standard_error": 0.073, "cells": 128, "mean_from_the_stack_with_no_layer": -0.453}, "r2SCAN": {"vacuum_step_hafnia_less_silica_eV": -1.301, "slab_gap_eV": 3.636, "highest_filled_state_shares": {"O": 0.74, "Si": 0.03, "Hf": 0.01, "Ta": 0.0, "Pb": 0.22}, "lowest_empty_state_shares": {"O": 0.4, "Si": 0.0, "Hf": 0.07, "Ta": 0.08, "Pb": 0.45}, "threshold_shift_V": -0.553, "largest_force_left_eV_per_angstrom": 0.087, "dopants": {"Pb": {"effective_coordination_number": 3.69, "oxygen_bond_angstrom": 2.391, "share_of_its_oxygens_on_Si": 0.43, "share_of_its_oxygens_on_Hf": 0.62}, "Ta": {"effective_coordination_number": 5.39, "oxygen_bond_angstrom": 1.98, "share_of_its_oxygens_on_Si": 0.25, "share_of_its_oxygens_on_Hf": 0.75}}, "Si_O_Si_bridges": 43, "oxygens_on_one_Si": 10, "O_O_bonds": 0}, "structure_from_the_learned_potentials": {"cell_angstrom": [10.5, 10.5, 30.0], "elements": "O O O O O O O O O O Si O O Si O Si O Si Si Si O O Si O Si Si O O O O O O O O O Si Si Si Si O O O O Si Si Si Si O O O O O O Si O Si Si Si O Si Si O O O Si O O O O O O O Hf O O Hf O O O Hf Hf O Hf O Hf Hf Hf Hf O Hf O O Hf O O O Hf Hf Hf O O O O O O O O O O O O Hf Hf O Hf Hf O O O Hf O O Hf O O O O O Hf O O O O O O Hf O O Hf O O O O Hf Ta O O Pb O Pb O O O Pb Pb O Pb Ta Pb O O O O", "tags": "0000001010011001100101110011100000010111111100110101001010111010101111111112112222111122112121221122222111122212112212111111212121221221221122221111111111111111111", "positions_angstrom": [[5.554, 1.892, 6.38], [6.562, 4.452, 5.872], [10.26, 9.547, 7.818], [0.335, 1.472, 8.936], [4.855, 10.169, 7.745], [3.696, 0.195, 5.404], [9.163, 2.629, 11.618], [0.95, 10.071, 5.491], [10.08, 6.952, 13.357], [6.982, 8.707, 7.846], [5.445, 3.518, 6.674], [2.056, 8.436, 15.069], [4.771, 0.537, 12.298], [2.313, 3.588, 6.308], [0.058, 5.784, 8.083], [4.252, 6.492, 9.794], [0.546, 4.127, 12.778], [0.138, 5.9, 6.469], [1.889, 1.726, 8.54], [4.528, 7.218, 12.807], [4.656, 7.613, 8.65], [2.673, 5.847, 9.472], [2.681, 6.934, 15.05], [7.872, 3.815, 9.905], [2.177, 0.62, 5.864], [10.296, 10.442, 9.146], [4.264, 10.154, 16.296], [1.537, 9.733, 12.831], [6.649, 1.673, 10.868], [8.821, 9.131, 5.787], [3.919, 3.954, 6.216], [5.776, 3.847, 8.264], [0.394, 7.495, 6.119], [2.238, 0.575, 7.472], [6.264, 9.827, 5.604], [5.995, 0.212, 11.286], [7.304, 8.705, 6.232], [1.418, 9.799, 14.465], [0.979, 5.509, 9.538], [3.75, 6.615, 16.239], [8.806, 10.393, 9.829], [5.67, 5.586, 9.914], [4.1, 7.244, 11.235], [0.205, 3.195, 11.551], [7.601, 5.665, 6.314], [6.919, 4.729, 9.068], [8.643, 9.73, 11.316], [2.396, 0.538, 14.758], [7.612, 5.646, 7.937], [10.376, 9.997, 15.019], [9.173, 5.46, 5.868], [8.972, 8.178, 11.268], [2.057, 3.175, 7.855], [10.387, 9.056, 6.275], [0.8, 9.917, 10.336], [5.102, 0.3, 6.26], [7.181, 5.34, 12.894], [5.566, 8.991, 8.61], [0.722, 3.972, 10.166], [0.708, 0.132, 11.797], [7.621, 2.927, 11.238], [7.103, 7.134, 5.777], [4.747, 8.648, 13.579], [1.957, 2.213, 5.442], [9.626, 6.789, 11.805], [1.336, 4.87, 5.958], [5.675, 9.701, 10.064], [8.328, 5.78, 11.792], [1.079, 1.746, 11.776], [0.255, 6.437, 10.674], [2.938, 1.616, 9.75], [7.213, 9.932, 12.031], [3.068, 1.484, 16.508], [1.432, 7.003, 20.969], [8.742, 4.547, 19.986], [1.406, 7.213, 23.064], [8.566, 1.983, 17.158], [10.23, 2.172, 19.158], [8.405, 5.847, 24.539], [10.156, 4.548, 24.168], [4.908, 1.964, 23.067], [4.908, 5.844, 24.536], [8.243, 2.783, 19.112], [6.398, 4.128, 19.284], [2.435, 5.3, 17.324], [10.29, 5.834, 20.352], [6.654, 9.796, 24.166], [6.658, 4.551, 24.167], [6.605, 1.578, 19.056], [6.874, 5.814, 20.345], [6.654, 8.324, 22.774], [4.826, 1.743, 20.927], [1.405, 1.962, 23.068], [1.448, 1.73, 20.951], [1.404, 8.653, 24.589], [8.404, 0.594, 24.543], [4.923, 2.763, 19.078], [10.202, 0.512, 20.474], [10.154, 9.798, 24.167], [3.157, 3.073, 22.782], [10.156, 3.074, 22.78], [8.403, 8.653, 24.586], [4.909, 3.404, 24.593], [5.867, 6.302, 12.875], [3.098, 1.538, 18.861], [4.715, 9.673, 20.251], [9.82, 10.094, 18.699], [4.902, 0.594, 24.538], [10.156, 8.323, 22.777], [3.156, 8.325, 22.776], [4.407, 1.839, 14.727], [8.405, 7.212, 23.061], [3.123, 0.328, 20.536], [0.787, 4.968, 18.468], [4.905, 7.212, 23.062], [3.157, 4.548, 24.169], [10.008, 7.366, 18.979], [1.406, 5.843, 24.537], [3.46, 4.248, 19.181], [6.553, 0.129, 20.422], [8.468, 6.912, 20.982], [1.189, 0.79, 17.067], [1.523, 3.099, 19.243], [1.437, 9.78, 20.248], [8.407, 3.405, 24.593], [4.88, 2.483, 17.139], [10.153, 5.795, 22.581], [7.097, 7.024, 18.749], [8.406, 1.961, 23.068], [2.241, 3.318, 17.022], [1.405, 3.402, 24.596], [3.148, 0.546, 22.582], [3.274, 6.524, 13.603], [3.156, 5.797, 22.582], [10.151, 0.546, 22.583], [3.019, 5.805, 20.5], [4.905, 8.652, 24.59], [6.653, 0.546, 22.582], [9.795, 0.404, 16.878], [2.906, 6.78, 18.734], [1.403, 0.593, 24.541], [6.657, 5.796, 22.579], [6.658, 3.075, 22.779], [3.154, 9.799, 24.167], [8.375, 8.521, 18.846], [7.76, 5.304, 14.373], [6.785, 9.586, 18.652], [10.071, 4.843, 14.627], [8.734, 8.93, 16.915], [3.524, 2.484, 11.603], [1.393, 4.416, 20.776], [6.568, 0.171, 14.79], [8.4, 1.701, 20.874], [1.327, 8.524, 18.335], [6.491, 2.538, 15.53], [1.486, 5.961, 15.633], [8.517, 8.49, 14.613], [4.79, 10.459, 14.457], [4.95, 8.301, 17.951], [8.388, 9.596, 20.568], [4.959, 6.502, 20.819], [9.666, 0.006, 12.304], [6.817, 3.794, 12.367]]}, "structure_after_r2SCAN": {"cell_angstrom": [10.5, 10.5, 30.0], "elements": "O O O O O O O O O O Si O O Si O Si O Si Si Si O O Si O Si Si O O O O O O O O O Si Si Si Si O O O O Si Si Si Si O O O O O O Si O Si Si Si O Si Si O O O Si O O O O O O O Hf O O Hf O O O Hf Hf O Hf O Hf Hf Hf Hf O Hf O O Hf O O O Hf Hf Hf O O O O O O O O O O O O Hf Hf O Hf Hf O O O Hf O O Hf O O O O O Hf O O O O O O Hf O O Hf O O O O Hf Ta O O Pb O Pb O O O Pb Pb O Pb Ta Pb O O O O", "tags": "0000001010011001100101110011100000010111111100110101001010111010101111111112112222111122112121221122222111122212112212111111212121221221221122221111111111111111111", "positions_angstrom": [[5.554, 1.892, 6.38], [6.562, 4.452, 5.872], [10.26, 9.547, 7.818], [0.335, 1.472, 8.936], [4.855, 10.169, 7.745], [3.696, 0.195, 5.404], [9.238, 2.532, 11.52], [0.95, 10.071, 5.491], [10.313, 6.935, 13.286], [6.982, 8.707, 7.846], [5.445, 3.518, 6.674], [2.411, 8.535, 14.929], [5.022, 0.525, 12.291], [2.313, 3.588, 6.308], [0.058, 5.784, 8.083], [4.307, 6.479, 9.785], [0.561, 4.04, 12.815], [0.138, 5.9, 6.469], [1.889, 1.726, 8.54], [4.826, 7.17, 12.752], [4.656, 7.613, 8.65], [2.736, 5.83, 9.476], [3.088, 7.055, 14.977], [7.95, 3.823, 9.825], [2.177, 0.62, 5.864], [10.296, 10.442, 9.146], [5.076, 10.131, 16.258], [1.972, 9.915, 12.697], [6.77, 1.623, 10.67], [8.821, 9.131, 5.787], [3.919, 3.954, 6.216], [5.776, 3.847, 8.264], [0.394, 7.495, 6.119], [2.238, 0.575, 7.472], [6.264, 9.827, 5.604], [6.163, 0.196, 11.206], [7.304, 8.705, 6.232], [2.117, 10.016, 14.326], [1.038, 5.491, 9.512], [4.306, 6.864, 16.025], [8.862, 10.356, 9.886], [5.72, 5.574, 9.914], [4.3, 7.242, 11.218], [0.257, 3.166, 11.537], [7.601, 5.665, 6.314], [6.919, 4.729, 9.068], [8.779, 9.632, 11.342], [3.332, 0.526, 14.584], [7.612, 5.646, 7.937], [11.168, 10.502, 14.93], [9.173, 5.46, 5.868], [8.983, 8.065, 11.258], [2.057, 3.175, 7.855], [10.387, 9.056, 6.275], [0.864, 9.903, 10.284], [5.102, 0.3, 6.26], [7.356, 5.146, 12.892], [5.566, 8.991, 8.61], [0.766, 3.974, 10.172], [0.886, 0.107, 11.75], [7.716, 2.866, 11.106], [7.103, 7.134, 5.777], [5.149, 8.59, 13.494], [1.957, 2.213, 5.442], [9.75, 6.728, 11.787], [1.336, 4.87, 5.958], [5.753, 9.648, 10.064], [8.54, 5.628, 11.858], [1.13, 1.733, 11.742], [0.358, 6.445, 10.634], [2.948, 1.609, 9.744], [7.365, 9.962, 12.001], [4.188, 1.563, 16.457], [2.69, 7.005, 20.902], [9.945, 4.579, 20.01], [2.677, 7.173, 22.997], [9.752, 2.214, 17.132], [11.452, 2.162, 19.115], [9.677, 5.808, 24.472], [11.427, 4.508, 24.101], [6.18, 1.924, 23.0], [6.18, 5.805, 24.469], [9.46, 2.849, 19.094], [7.623, 4.132, 19.231], [3.293, 5.414, 17.17], [11.534, 5.87, 20.285], [7.925, 9.757, 24.099], [7.93, 4.512, 24.1], [7.861, 1.577, 18.978], [8.146, 5.824, 20.274], [7.926, 8.285, 22.707], [6.095, 1.683, 20.844], [2.676, 1.923, 23.001], [2.714, 1.738, 20.885], [2.676, 8.613, 24.522], [9.675, 0.555, 24.476], [6.161, 2.755, 18.983], [11.444, 0.521, 20.409], [11.425, 9.759, 24.1], [4.428, 3.034, 22.715], [11.428, 3.035, 22.713], [9.674, 8.614, 24.519], [6.181, 3.365, 24.526], [6.115, 6.188, 12.865], [4.32, 1.526, 18.758], [5.908, 9.644, 20.097], [11.092, 10.114, 18.634], [6.174, 0.555, 24.471], [11.427, 8.284, 22.71], [4.427, 8.286, 22.709], [5.377, 1.79, 14.689], [9.677, 7.173, 22.994], [4.361, 0.341, 20.454], [1.844, 4.923, 18.473], [6.176, 7.173, 22.995], [4.428, 4.508, 24.102], [11.253, 7.414, 18.878], [2.678, 5.804, 24.47], [4.699, 4.143, 19.312], [7.787, 0.152, 20.351], [9.732, 6.935, 20.916], [2.32, 0.955, 16.979], [2.756, 3.13, 19.226], [2.685, 9.791, 20.171], [9.678, 3.366, 24.526], [6.066, 2.499, 17.046], [11.424, 5.756, 22.514], [8.378, 7.028, 18.671], [9.677, 1.922, 23.001], [3.47, 3.451, 16.986], [2.677, 3.362, 24.529], [4.42, 0.507, 22.515], [3.531, 6.536, 13.516], [4.427, 5.758, 22.515], [11.423, 0.506, 22.516], [4.284, 5.796, 20.43], [6.177, 8.613, 24.523], [7.924, 0.507, 22.515], [10.927, 0.628, 16.901], [4.067, 6.684, 18.627], [2.674, 0.554, 24.474], [7.929, 5.757, 22.512], [7.93, 3.035, 22.712], [4.426, 9.76, 24.1], [9.628, 8.569, 18.761], [7.925, 4.86, 14.357], [7.966, 9.569, 18.621], [10.348, 5.065, 14.624], [9.872, 9.114, 16.876], [3.634, 2.363, 11.626], [2.603, 4.441, 20.739], [7.288, -0.142, 14.67], [9.63, 1.687, 20.825], [2.564, 8.612, 18.215], [7.508, 2.445, 15.296], [2.022, 6.027, 15.692], [9.255, 8.916, 14.653], [5.471, 10.348, 14.379], [6.166, 8.293, 18.019], [9.632, 9.613, 20.475], [6.217, 6.536, 20.733], [9.891, -0.215, 12.356], [6.895, 3.683, 12.246]]}, "run_times": ["melt and quench of 2 cells with the learned potential PET-MAD, 64 runs (163 atoms): 2,686 to 6,185 s each on 4 vCPUs (AMD EPYC).", "r²SCAN relaxation, 128 runs (163 atoms): 104 to 767 s each on 16 vCPUs (AMD EPYC, Intel Xeon).", "HSE06 single point, 4 runs (163 atoms): 394 to 766 s each on 16 vCPUs (AMD EPYC, Intel Xeon)."]}